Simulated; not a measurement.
{"formula": "LuCu2ScO2Se2", "space_group": "P4mm", "property": "spin–orbit splittings at the band edges", "method": {"name": "r²SCAN with spin–orbit coupling", "program": "dft", "known_error": "In our tests on 11 semiconductors with no atom heavier than tellurium, r²SCAN's split-off energies were typically 5% under the measured ones (in Carrier and Wei, arXiv:cond-mat/0403409), while its gaps are usually too narrow, and its spin splittings have had only one test against measurement (Sakano et al., arXiv:1205.3005)."}, "notes": ["The bands, and so the gap, were made self-consistent with spin–orbit coupling, with no atom moved.", "r²SCAN puts lutetium's filled 4f level too high, so it may form the valence top here or mix into it, where a real crystal's doesn't.", "Coordinates of k are in the reciprocal axes of the conventional cell.", "The remaining notes are on the crystal's structure and ground state.", "r²SCAN puts Cu's and Ag's filled d levels too high, so such a compound's gap is typically 0.6 to 1.1 eV too narrow, and can close."], "structure": {"cell": {"a": 3.741, "c": 8.732}, "sites": [["Lu", "1a", 0, 0, 0], ["Cu", "2c", 0.5, 0, 0.3781], ["Sc", "1b", 0.5, 0.5, 0.7607], ["O", "2c", 0.5, 0, 0.8695], ["Se", "1a", 0, 0, 0.565], ["Se", "1b", 0.5, 0.5, 0.1842]], "relaxed_in": "r²SCAN", "starting_structure": "a calculated one from the Open Quantum Materials Database"}, "values": {"r²SCAN_gap_without_the_coupling_eV": 1.49, "r²SCAN_gap_with_the_coupling_eV": 1.41, "valence_top_at": "Γ", "conduction_bottom_at": "near k = (0.5, 0.42, 0)", "valence_spin_splitting_meV": 0, "valence_spin_splitting_coefficient_α_eV_Å": "under 0.05", "conduction_spin_splitting_meV": 10}, "ground_state": {"method": "r²SCAN", "program": "dft", "energy_above_hull_meV_per_atom": 54, "magnetic_order": "none"}, "notes_on_the_results": {"notes": ["Without the coupling, neither edge is a threefold level that lies clear of the other bands, so no split-off energy is given.", "Spins at the valence edge: the band's two branches lie within 1 meV of each other. Near Γ they have no splitting that is linear in k, or one with a coefficient under 0.05 eV Å. The fit gives about 0.014, which is too small to be resolved here.", "Spins at the conduction edge: the band's two branches lie 10 meV apart. The edge lies 0.140 Å⁻¹ from M, where time reversal makes them meet, and 13 meV lower than the band there. That is more than the splitting, so the edge has been moved by something else, and no linear coefficient describes it."]}, "run_times": {"this_property": ["r²SCAN+SOC single point with band energies (8 atoms, 72 k-points, with a search for the band edges over many further k-points): 31 s on 16 vCPUs (Intel Xeon)."]}}